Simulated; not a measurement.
{"material": "PbZr₀.₂₅Ti₀.₇₅O₃/KSbO₃ on PbZr₀.₂₅Ti₀.₇₅O₃(001)", "family": "junctions of perovskite oxides", "design": {"substrate": "PbZr0.25Ti0.75O3", "face": "001", "first": "PbZr0.25Ti0.75O3", "second": "KSbO3"}, "method": "PAW at 520 eV. Each layer is relaxed in r²SCAN as a strained bulk crystal. Its band edges are those of a dielectric-dependent hybrid, which is PBE0 with its share of exact exchange set once to the inverse of the layer's electronic permittivity in r²SCAN. r²SCAN adds the shifts from a finer k-mesh and from spin–orbit coupling. The potentials at the atoms of an r²SCAN superlattice line up the two layers, whose middles are held while the interfaces relax, and the barriers are the mean of its two interfaces'.", "check_against_measurements": {"summary": "The barrier for holes was compared with five measured junctions (Schafranek et al., 2011; Treske et al., 2015; Baniecki et al., 2017; Kim et al., 2019; Hoffmann et al., 2026), which are too few for a verdict. Two of the five are photoemission values that their authors think 0.3 and 0.4 eV too small, and two more junctions were left out since laboratories disagree. Its mean error was 0.58 eV in a value, more than the measured values' mean size of 0.34 eV, and 0.43 eV in a change between two junctions, which beats predicting no change (0.73 eV) only through one of the five. Two barriers calculated as 1.1 eV were measured as 0.16 and 0.30 eV, and one calculated as −0.54 eV as 0.15 eV. HSE06, which hadn't been chosen beforehand, did better on the same five, with 0.37 eV in a value and 0.16 eV in a change. The barrier for electrons did worse than predicting no change, with a mean error of 1.2 eV on six junctions, whose values were derived from valence offsets and gaps, or from tunnelling fits that their authors call underestimates (Kim et al., 2017 and 2019; Cho et al., 2021). Alloys and the gaps are unchecked.", "properties": {"barrier for holes": {"bar": "missed, with too few cases, an error in a change of 0.43 eV, against a bar of 0.35 and 0.73 for predicting no change, and an error in a value of 0.58 eV, against a bar of 0.17", "least_change_taken_as_resolved": "0.75 eV"}}, "failed": {"barrier for electrons": "an error in a change of 0.83 eV, against a bar of 0.13 and 0.27 for predicting no change"}}, "no_result": "A layer has next to no gap in r²SCAN, so it has no permittivity to set the hybrid by.", "run_times": ["r²SCAN relaxation of a strained layer in the DFT code, 4 runs (20 atoms): 36 to 125 s each on 16 vCPUs (AMD EPYC, Intel Xeon).", "r²SCAN bands and permittivity of a strained layer in the DFT code (20 atoms): 165 s on 16 vCPUs (Intel Xeon).", "r²SCAN bands and permittivity of a strained layer in the DFT code, with no result: 16 s on 16 vCPUs (Intel Xeon).", "r²SCAN relaxation of the superlattice (120 atoms): 728 s on 16 vCPUs (Intel Xeon)."]}